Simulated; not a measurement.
{"formula": "ZnS", "space_group": "F-43m", "property": "relaxed structure and ground state", "method": {"name": "PBEsol", "program": "dft", "in_general": "The crystal is relaxed with density functional theory in a plane-wave PAW code, using PBEsol, a GGA functional, with spin. DFT starts from a learned potential's guess (PET-MAD or PET-OMat) where that lies near the starting structure, and from the starting structure too where the guess goes far. A few collinear magnetic orders are tried wherever a moment survives, and the relaxation keeps the starting symmetry unless such an order lowers it. All this is at 0 K, for perfectly ordered crystals, without zero-point energy, spin–orbit coupling, a Hubbard U or long-range dispersion forces."}, "values": {"volume_Å3_per_atom": 19.21, "density_g_per_cm3": 4.21, "formation_energy_eV_per_atom": -0.822, "band_gap_eV": 2.09, "least_direct_gap_eV": 2.09, "magnetic_order": "none"}, "structure": {"cell": {"a": 5.356}, "sites": [["Zn", "4a", 0, 0, 0], ["S", "4c", 0.25, 0.25, 0.25]], "relaxed_in": "PBEsol", "starting_structure": "a measured one from the Crystallography Open Database", "before_relaxation": {"space_group": "F-43m", "cell": {"a": 5.409}, "sites": [["Zn", "4a", 0, 0, 0], ["S", "4c", 0.25, 0.25, 0.25]]}}, "measured": ["Measured at an unlisted temperature: a = 5.409 Å (Skinner, American Mineralogist 46, 1399, 1961; COD 9000107). The relaxed volume is 2.9% smaller."], "notes_on_the_results": {"notes": ["Relaxed ZnS: space group F-43m, 2 atoms in the primitive cell, 19.21 Å³ per atom, 4.21 g/cm³", "Neighbours: Zn has 4 S at 2.32 Å [ZnS₄ tetrahedron]. S has 4 Zn at 2.32 Å. The shortest Zn–Zn distance is 3.79 Å.", "Formation energy: −0.822 eV per atom, from hcp Zn (space group P6_3/mmc) and orthorhombic S₈ (space group Fddd).", "Magnetism: no moments survive from a start with parallel spins.", "Band gap (PBEsol): 2.09 eV, direct, at Γ."]}, "run_times": {"this_calculation": ["PBEsol single point, 2 runs (2 atoms): 2 s (6×6×6 k-mesh, spin-polarised) and 2 s (1,024 k-points) on 4 vCPUs (Intel Xeon).", "PBEsol relaxation (2 atoms, 6×6×6 k-mesh, 4 steps): 8 s on 4 vCPUs (Intel Xeon).", "PBEsol single point with band energies, 2 runs (2 atoms, 6×6×6 k-mesh): 2 s (bands at 2 k-points) and 3 s (bands at 68 k-points) on 4 vCPUs (Intel Xeon).", "Together these used 68 vCPU-seconds."]}}